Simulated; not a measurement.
{"formula": "CaPd3P2", "space_group": "C2/m", "property": "electric field gradients and quadrupole couplings", "method": {"name": "r²SCAN", "program": "dft", "known_error": "In our tests on 74 crystals, 83 quadrupole couplings of various elements lay typically 10% from the measured ones, and within 25% four times in five, though small ones can be far off."}, "notes": ["The gradients are for atoms at rest. Vzz is the tensor's principal value of largest size. A coupling is the size of eQVzz/h, for the isotope's tabulated quadrupole moment Q (Stone, IAEA, INDC(NDS)-0833, 2021). A site's number counts its element's sites in the structure's order."], "caution": "Some of these results are doubtful; see the notes after them.", "values": {"sites": {"Ca1": {"Vzz_1e21_V_per_m2": -2.46, "asymmetry": 0.25, "Vzz_axis": "at 15° to its shortest bond (to Pd)", "isotope": "43Ca", "quadrupole_coupling_size_MHz": 2.43, "highest_NQR_line_MHz": 0.518}, "Ca2": {"Vzz_1e21_V_per_m2": 1.26, "asymmetry": 0.27, "Vzz_axis": "at 83° to its shortest bond (to P)", "isotope": "43Ca", "quadrupole_coupling_size_MHz": 1.25, "highest_NQR_line_MHz": 0.265}, "Pd1": {"Vzz_1e21_V_per_m2": null}, "Pd2": {"Vzz_1e21_V_per_m2": null}, "Pd3": {"Vzz_1e21_V_per_m2": null}, "Pd4": {"Vzz_1e21_V_per_m2": null}, "Pd5": {"Vzz_1e21_V_per_m2": null}, "P1": {"Vzz_1e21_V_per_m2": 1.52, "asymmetry": 0.76}, "P2": {"Vzz_1e21_V_per_m2": -1.19, "asymmetry": 0.15}, "P3": {"Vzz_1e21_V_per_m2": 3.09, "asymmetry": 0.55}}}, "structure": {"cell": {"a": 16.418, "b": 3.9, "c": 9.841, "beta": 108.85}, "sites": [["Ca", "2a", 0, 0, 0], ["Ca", "4i", 0.1489, 0, 0.6926], ["Pd", "2d", 0, 0.5, 0.5], ["Pd", "4i", 0.048, 0, 0.3223], ["Pd", "4i", 0.2297, 0, 0.3912], ["Pd", "4i", 0.3198, 0, 0.0414], ["Pd", "4i", 0.3669, 0, 0.7972], ["P", "4i", 0.2036, 0, 0.1354], ["P", "4i", 0.3671, 0, 0.552], ["P", "4i", 0.4601, 0, 0.2239]], "relaxed_in": "r²SCAN", "starting_structure": "a calculated one from the Alexandria database"}, "ground_state": {"method": "r²SCAN", "program": "dft", "energy_above_hull_meV_per_atom": 12, "magnetic_order": "none"}, "notes_on_the_results": {"notes": ["In 10²¹ V/m², Vzz comes out as +3.78 (asymmetry 0.23) at Pd1, +2.87 (asymmetry 0.39) at Pd2, +1.8 (asymmetry 0.21) at Pd3, −4.42 (asymmetry 0.10) at Pd4 and +1.32 (asymmetry 0.57) at Pd5. That isn't given as a value, since it's what is left of large parts that cancel, on which our codes have disagreed.", "At P1, P2 and P3, a coarser mesh of k-points may change the gradient by up to a quarter, or by 0.04 × 10²¹ V/m² where it is small."]}, "run_times": {"this_property": ["r²SCAN single point with electric field gradients, 2 runs (18 atoms): 23 s (375 k-points) and 38 s (756 k-points) on 16 vCPUs (AMD EPYC)."]}}